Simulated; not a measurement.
{"formula": "Cu3Ge", "space_group": "Pmmn", "property": "vacancy", "of": {"defect": "Cu vacancy", "site": ["Cu", "2a", 0.25, 0.25, 0.1644], "charge": 0}, "method": {"name": "r²SCAN supercell, relaxed in a fixed cell", "program": "dft", "known_error": "In 25 pure metals the vacancy's energy was 0.3 eV from the measured one on average and up to 1.1 eV off; no alloy or metallic compound was checked, and of magnetic compounds only two oxides, whose O vacancies were 0.3 and 0.9 eV too high."}, "notes": ["It is in a supercell of 64 atoms that repeats every 9.8 Å.", "An element's sites are numbered in the order in which the structure lists them."], "caution": "Some of these results are doubtful; see the notes after them.", "structure": {"origin_choice": 2, "cell": {"a": 4.166, "b": 5.251, "c": 4.522}, "sites": [["Cu", "2a", 0.25, 0.25, 0.1644], ["Cu", "4e", 0.25, 0.0013, 0.6639], ["Ge", "2b", 0.25, 0.75, 0.1757]], "relaxed_in": "r²SCAN", "starting_structure": "a calculated one from the Materials Project"}, "values": {"formation_energy_with_its_atom_put_in_its_element_eV": 0.37, "the_same_with_no_atom_moved_eV": 0.45, "element_as": "fcc Cu (space group Fm-3m)", "change_of_net_moment_muB": 0.0}, "ground_state": {"method": "r²SCAN", "program": "dft", "energy_above_hull_meV_per_atom": 15, "magnetic_order": "none"}, "notes_on_the_results": {"notes": ["Of the sites that DFT relaxed, the cheapest is Cu1.", "Relaxing moves the nearest atoms: 8 Cu by 0.02 Å inwards on average; 4 Ge by 0.05 Å inwards on average.", "A learned potential (PET-OMat) gave DFT its first guesses, and found no other low minimum by pushing the atoms around this vacancy. Also relaxed: Cu2, 0.02 eV higher (its largest move is Ge's 0.08 Å).", "The crystal lies above a mixture that has elemental Cu, so Cu's chemical potential in it may be above the element's, which would raise the energy by as much."]}, "run_times": {"this_property": ["The learned potential PET-OMat, relaxations of a supercell with a vacancy (63 atoms, 2 defect positions): 31 s on 16 vCPUs (AMD EPYC).", "r²SCAN relaxation in a fixed cell, 3 runs (3×3×3 k-mesh): from 7.2 min (63 atoms, 3 steps) to 13 min (63 atoms, 4 steps) on 16 vCPUs, summing to 30 min.", "r²SCAN single point, 9 runs: from 15 s (8 atoms, 1,728 k-points) to 65 min (63 atoms, 6×6×6 k-mesh) on 16 vCPUs, summing to 1.8 h.", "r²SCAN single point (8 atoms, 216 k-points): 15 s on 4 vCPUs (Intel Xeon).", "Together these used 37 vCPU-hours.", "Its runs, timed or not, include those on the perfect crystal, but not any shared ones behind its element's energy."]}}